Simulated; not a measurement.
{"formula": "Sr2Eu(AsO4)2", "space_group": "R-3m", "property": "magnetic ordering temperature, exchange couplings and magnons", "method": {"name": "r²SCAN+U (U = 5.4 eV on Eu) linear response, with a classical Monte Carlo", "program": "The DFT code and UppASD 6.0.2"}, "notes": ["These values belong to the calculated collinear order, which may well not be the real one, and another order would have others.", "The spins are turned slightly, with all the electrons free to relax, and the energy is mapped on E = −Σ J e·e over pairs of unit vectors, so a positive J favours parallel spins.", "The Curie–Weiss temperature is much rougher than an ordering temperature, and can have the wrong sign where couplings compete.", "A coupling's neighbours are the number of such pairs that an atom of its first site has, on average.", "The remaining notes are on the crystal's structure and ground state.", "r²SCAN can make the volume of a compound of divalent Eu 5% too small.", "r²SCAN can choose the wrong magnetic order in a metal."], "caution": "The crystal's structure or ground state is in some doubt; see the notes after the results.", "structure": {"cell": {"a": 5.588, "c": 20.066}, "sites": [["Sr", "6c", 0, 0, 0.2034], ["Eu", "3a", 0, 0, 0], ["As", "6c", 0, 0, 0.4062], ["O", "6c", 0, 0, 0.3226], ["O", "18h", 0.165, 0.835, 0.5656]], "relaxed_in": "r²SCAN", "starting_structure": "a calculated one, made by putting other elements into a structure from the Materials Project or the Crystallography Open Database and relaxing it with the learned potential PET-OMat"}, "values": {"curie_temperature_K": 0.44, "mean_field_temperature_K": 0.64, "curie_weiss_temperature_K": 0.64, "model_keeps_the_order": true, "magnon_bandwidth_meV": 0.069, "spin_wave_stiffness_meV_Å2": 0.21, "exchange_stiffness_pJ_per_m": 0.0, "mean_spins_with_what_they_induce_μB": {"Eu": 7.0}, "chief_couplings": [{"pair": "Eu–Eu", "distance_Å": 5.59, "neighbours": 6, "J_meV": 0.03}]}, "ground_state": {"method": "r²SCAN", "program": "dft", "energy_above_hull_meV_per_atom": 33, "magnetic_order": "ferromagnetic", "kind_of_order_is_decided_in_this_method": false}, "notes_on_the_results": {"notes": ["Europium's couplings are weak, so they can be sensitive to the PAW data, to the U, and to the orbitals on which that acts, which here are orthogonalised pseudo-atomic ones.", "In this calculation it is an insulator.", "All of one atom's couplings add up to: Eu +0.17 meV. The model fades them out between 7 and 14 Å, and each sum is of the faded ones, though the chief couplings are given whole.", "In the model this order is stable against every small turn, so no spiral, canting or other order lies lower.", "The magnons are from linear spin-wave theory without anisotropy. Their stiffness is the geometric mean of three principal values that run from 0.08 to 0.36 meV Å².", "The response is on a k-mesh of 128 points, with a smearing of 0.05 eV.", "The remaining notes are on the crystal's structure and ground state.", "The magnetic order is undecided, since the lowest states are too close to rank with confidence.", "r²SCAN puts europium's filled 4f states too high, which often closes a gap, and then makes its magnetic order unreliable. In that functional the crystal's electrons nearly fill whole bands, so the real one may well be a semiconductor."]}, "run_times": {"this_property": ["r²SCAN+U single point (13 atoms, 108 k-points, spin-polarised, light settings): 18 s on 4 vCPUs (Intel Xeon).", "r²SCAN+U single point with exchange couplings (13 atoms, 128 k-points, spin-polarised): 3.1 min on 4 vCPUs (Intel Xeon).", "UppASD, classical Heisenberg Monte Carlo temperature scan with the model's ground state and spin waves (1 spin and 30 couplings per cell, supercells of some thousands of spins): 2.0 min on 2 vCPUs (AMD EPYC).", "Together these used 18 vCPU-minutes."]}}